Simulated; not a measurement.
{"formula": "Pu2TcPt3Si4", "space_group": "P-4m2", "property": "Bader charges", "method": {"name": "r²SCAN, with Bader's analysis of the density", "program": "our DFT code", "known_error": "In our tests on over 100 crystals, our DFT code's and VASP's mean charges of an element differed by 0.01 e in the median, and by about 0.3 e at most, in perchlorates, where our DFT code's match a calculation with all the electrons."}, "notes": ["Sites are numbered by element in the order of the structure's list, and are given only where an element's atoms differ by 0.05 e or more.", "A Bader charge is not an oxidation state: in a salt it's usually smaller, and in an alloy it also counts how the atoms share the space.", "Our own script averages the atoms' charges, and gives any maximum of the density on a bond between two like atoms of a non-metal or metalloid to those atoms.", "Electrons between the atoms, as in an electride, count as an atom's unless the density has a maximum there.", "The values leave out spin–orbit coupling.", "The remaining notes are on the crystal's structure and ground state.", "A partly filled 5f shell has several states in r²SCAN, and a calculation can end in one that is up to 0.1 eV per atom above the lowest, with another gap and another ranking of the magnetic orders. In our tests, r²SCAN's volumes for metals with moments on plutonium ran from 6% too small to 10% too large.", "The ground state's moments on plutonium are the spins alone, without the orbital moments that spin–orbit coupling brings. The real moments on plutonium, and their order, may be quite different, and in many such metals they vanish.", "DFT can miss strong correlation in the 5f bands of plutonium, so the real states at the Fermi level may be quite different.", "r²SCAN can give a metal moments that are too large, or that the real one lacks, and can choose the wrong order."], "caution": "The crystal's structure or ground state is in some doubt; see the notes after the results.", "values": {"mean_charges_e": {"Pu": 1.54, "Tc": -0.49, "Pt": -1.91, "Si": 0.79}, "charges_of_unlike_sites_e": {"Pt1": -1.52, "Pt2": -2.11, "Si1": 1.03, "Si2": 1.0, "Si3": 0.56}, "mean_basin_volumes_Å3": {"Pu": 19.6, "Tc": 18.2, "Pt": 23.1, "Si": 11.7}}, "structure": {"cell": {"a": 4.216, "c": 9.764}, "sites": [["Pu", "2g", 0, 0.5, 0.2523], ["Tc", "1a", 0, 0, 0], ["Pt", "1b", 0.5, 0.5, 0], ["Pt", "2g", 0, 0.5, 0.6226], ["Si", "1c", 0.5, 0.5, 0.5], ["Si", "1d", 0, 0, 0.5], ["Si", "2g", 0, 0.5, 0.8728]], "relaxed_in": "r²SCAN", "starting_structure": "a calculated one from the Alexandria database"}, "ground_state": {"method": "r²SCAN", "program": "our DFT code", "energy_above_hull_meV_per_atom": 0, "magnetic_order": "antiferromagnetic"}, "notes_on_the_results": {"notes": ["The remaining notes are on the crystal's structure and ground state.", "Spin–orbit coupling takes the ground state's density of states at the Fermi level from 0.51 to 0.74 per eV per atom. So large a change may come from a sharp peak, and is then unreliable."]}, "run_times": {"this_property": ["Our DFT code, r²SCAN single point with Bader charges (40 atoms, 144 k-points, spin-polarised): 2.9 min on 16 vCPUs (AMD EPYC)."]}}